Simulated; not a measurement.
{"series": "A vacancy of O (4-fold in the interior), in a stack of monoclinic HfO₂(001) between TiN(111) electrodes, by its depth", "what_changes": "its depth", "about": "These values are gathered from the members' own records, and the series may have further members that aren't given here. A pair of members is compared in the methods that have both. The methods disagree on it if two put it in opposite orders, each by more than any stated margin, and it's otherwise too close to tell if one is within that margin. Signs are counted likewise. A percentage is null where the mean size is within the margin. Agreement between methods doesn't show that they're right.", "quantities": [{"quantity": "the formation energy at the electrode's Fermi level, with atoms from their elements, in eV", "methods_and_checks": ["Plane-wave PAW DFT, with waves that fade out about a cutoff of 510 eV and end at 561, a shifted 2×2×1 k-mesh and 0.2 eV of Gaussian smearing, extrapolated to none. The meta-GGA r²SCAN relaxed all the atoms, and so did the screened hybrid HSE06 for a defect that was put over 3.5 Å into the oxide. The other values, with the meta-GGA LAK's and the GGA PBEsol's, are single points on r²SCAN's structures. Each functional's last run had a search for lower electronic states, and a free spin unless a note says otherwise. A hybrid gives the oxide the widest gap of these, and is the least suited to the metal. Against 10 measured barriers for electrons, in stacks with stoichiometric interfaces, HSE06 was 1.34 eV off on average (42% of their size), mostly too low. That failed our check, as it did no better between like cases than predicting no change. Against 8 measured barriers for electrons, in stacks with oxidised interfaces, HSE06 was 0.80 eV off on average (25% of their size), mostly too low. That failed our check, as it did no better between like cases than predicting no change. A defect's shift of the barrier had the measured sign in 9 of 9 cases in HSE06, as a median over sites, though 7 of those medians were under 0.1 eV. No formation energy or size of a shift was checked. The cell is neutral, so any charge on the defect comes from the electrodes, whose Fermi level sets it. Every value is for this cell's 6.3 × 10¹³ defects per cm², with no correction to a lone defect. Inside the oxide that density favours smaller charges, lowers a positive defect's levels and raises a negative one's. No value has vibrations or temperature."], "members": [{"member": "2.1 Å from the electrode's outer plane at interface 1, where O150 had two Hf and one Ti", "note": "In PBEsol the oxide's inner atoms hold a little charge at the Fermi level, in the tails of the electrode's states or in states of their own. In HSE06 the spins of far atoms differ from the clean stack's, which adds noise to that energy.", "HSE06": 5.67, "LAK": 5.78, "r²SCAN": 5.99, "PBEsol": 5.84}, {"member": "0.9 Å from the electrode's outer plane at interface 2, where O353 had three Ti and one Hf", "note": "In PBEsol the oxide's inner atoms hold a little charge at the Fermi level, in the tails of the electrode's states or in states of their own. In HSE06 the spins of far atoms differ from the clean stack's, which adds noise to that energy.", "HSE06": 4.99, "LAK": 5.06, "r²SCAN": 5.27, "PBEsol": 5.08}], "agreement": {"margin": 0.05, "all methods": {"on_each_member's_sign": {"agree": 2, "disagree": 0}, "on_each_pair's_order": {"agree": 1, "disagree": 0}}, "LAK against HSE06": {"on_each_member's_sign": {"agree": 2, "disagree": 0}, "on_each_pair's_order": {"agree": 1, "disagree": 0}, "mean_difference": 0.09, "mean_absolute_difference_as_percent_of_the_mean_size": 1.7, "mean_absolute_difference_in_changes_between_members_as_percent_of_their_mean_size": 5.9}, "r²SCAN against HSE06": {"on_each_member's_sign": {"agree": 2, "disagree": 0}, "on_each_pair's_order": {"agree": 1, "disagree": 0}, "mean_difference": 0.3, "mean_absolute_difference_as_percent_of_the_mean_size": 5.6, "mean_absolute_difference_in_changes_between_members_as_percent_of_their_mean_size": 5.9}, "PBEsol against HSE06": {"on_each_member's_sign": {"agree": 2, "disagree": 0}, "on_each_pair's_order": {"agree": 1, "disagree": 0}, "mean_difference": 0.13, "mean_absolute_difference_as_percent_of_the_mean_size": 2.4, "mean_absolute_difference_in_changes_between_members_as_percent_of_their_mean_size": 11.8}}}, {"quantity": "the shift of the electron barrier at the nearer interface, in eV", "methods_and_checks": ["Plane-wave PAW DFT, with waves that fade out about a cutoff of 510 eV and end at 561, a shifted 2×2×1 k-mesh and 0.2 eV of Gaussian smearing, extrapolated to none. The meta-GGA r²SCAN relaxed all the atoms, and so did the screened hybrid HSE06 for a defect that was put over 3.5 Å into the oxide. The other values, with the meta-GGA LAK's and the GGA PBEsol's, are single points on r²SCAN's structures. Each functional's last run had a search for lower electronic states, and a free spin unless a note says otherwise. A hybrid gives the oxide the widest gap of these, and is the least suited to the metal. Against 10 measured barriers for electrons, in stacks with stoichiometric interfaces, HSE06 was 1.34 eV off on average (42% of their size), mostly too low. That failed our check, as it did no better between like cases than predicting no change. Against 8 measured barriers for electrons, in stacks with oxidised interfaces, HSE06 was 0.80 eV off on average (25% of their size), mostly too low. That failed our check, as it did no better between like cases than predicting no change. A defect's shift of the barrier had the measured sign in 9 of 9 cases in HSE06, as a median over sites, though 7 of those medians were under 0.1 eV. No formation energy or size of a shift was checked. The cell is neutral, so any charge on the defect comes from the electrodes, whose Fermi level sets it. Every value is for this cell's 6.3 × 10¹³ defects per cm², with no correction to a lone defect. Inside the oxide that density favours smaller charges, lowers a positive defect's levels and raises a negative one's. No value has vibrations or temperature."], "members": [{"member": "2.1 Å from the electrode's outer plane at interface 1, where O150 had two Hf and one Ti", "note": "In PBEsol the oxide's inner atoms hold a little charge at the Fermi level, in the tails of the electrode's states or in states of their own. In HSE06 the spins of far atoms differ from the clean stack's, which adds noise to that energy.", "HSE06": -0.04, "LAK": -0.04, "r²SCAN": -0.04, "PBEsol": -0.04}, {"member": "0.9 Å from the electrode's outer plane at interface 2, where O353 had three Ti and one Hf", "note": "In PBEsol the oxide's inner atoms hold a little charge at the Fermi level, in the tails of the electrode's states or in states of their own. In HSE06 the spins of far atoms differ from the clean stack's, which adds noise to that energy.", "HSE06": 0.02, "LAK": 0.02, "r²SCAN": 0.01, "PBEsol": 0.01}], "agreement": {"margin": 0.02, "all methods": {"on_each_member's_sign": {"agree": 1, "disagree": 0, "too_close_to_tell": 1}, "on_each_pair's_order": {"agree": 1, "disagree": 0}}, "LAK against HSE06": {"on_each_member's_sign": {"agree": 1, "disagree": 0, "too_close_to_tell": 1}, "on_each_pair's_order": {"agree": 1, "disagree": 0}, "mean_difference": 0.0, "mean_absolute_difference_as_percent_of_the_mean_size": 0.0, "mean_absolute_difference_in_changes_between_members_as_percent_of_their_mean_size": 0.0}, "r²SCAN against HSE06": {"on_each_member's_sign": {"agree": 1, "disagree": 0, "too_close_to_tell": 1}, "on_each_pair's_order": {"agree": 1, "disagree": 0}, "mean_difference": -0.005, "mean_absolute_difference_as_percent_of_the_mean_size": 16.7, "mean_absolute_difference_in_changes_between_members_as_percent_of_their_mean_size": 16.7}, "PBEsol against HSE06": {"on_each_member's_sign": {"agree": 1, "disagree": 0, "too_close_to_tell": 1}, "on_each_pair's_order": {"agree": 1, "disagree": 0}, "mean_difference": -0.005, "mean_absolute_difference_as_percent_of_the_mean_size": 16.7, "mean_absolute_difference_in_changes_between_members_as_percent_of_their_mean_size": 16.7}}}]}